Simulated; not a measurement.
{"formula": "Ti2Rh2Sn", "space_group": "P4/mbm", "property": "Bader charges", "method": {"name": "r²SCAN, with Bader's analysis of the density", "program": "our DFT code", "known_error": "In our tests on over 100 crystals, our DFT code's and VASP's mean charges of an element differed by 0.01 e in the median, and by about 0.3 e at most, in perchlorates, where our DFT code's match a calculation with all the electrons."}, "notes": ["A Bader charge is not an oxidation state: in a salt it's usually smaller, and in an alloy it also counts how the atoms share the space.", "Our own script averages the atoms' charges, and gives any maximum of the density on a bond between two like atoms of a non-metal or metalloid to those atoms.", "Electrons between the atoms, as in an electride, count as an atom's unless the density has a maximum there.", "The values leave out spin–orbit coupling."], "values": {"mean_charges_e": {"Ti": 1.46, "Rh": -1.38, "Sn": -0.15}, "mean_basin_volumes_Å3": {"Ti": 9.9, "Rh": 20.1, "Sn": 21.6}}, "structure": {"cell": {"a": 7.362, "c": 3.008}, "sites": [["Ti", "4g", 0.1624, 0.6624, 0], ["Rh", "4h", 0.368, 0.868, 0.5], ["Sn", "2b", 0, 0, 0.5]], "relaxed_in": "r²SCAN", "starting_structure": "a calculated one from the Open Quantum Materials Database"}, "ground_state": {"method": "r²SCAN", "program": "our DFT code", "energy_above_hull_meV_per_atom": 57, "magnetic_order": "none"}, "run_times": {"this_property": ["Our DFT code, r²SCAN single point with Bader charges (10 atoms, 512 k-points): 26 s on 4 vCPUs (AMD EPYC)."]}}